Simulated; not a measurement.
{"formula": "Sr3SnS4", "space_group": "I4/mmm", "property": "surface energy and band edges", "of": {"face": "(1 0 1)", "terminations": ["half a plane of SnS, with SrS at 1.33 Å beneath it as cut", "half a plane of SnS, with SrS at 1.33 Å beneath it as cut"]}, "method": {"name": "r²SCAN+rVV10 on a slab, with HSE06 for the band edges that are marked so", "program": "dft", "known_error": "In our tests on ten faces, ionisation energies were on average 0.4 eV off in HSE06 and 0.8 in r²SCAN, and up to 1.1 and 1.7 too low (MgO), and seven faces' affinities 0.3 and 0.4 eV off on average, and up to 0.9 and 1.2; the surface energy is untested."}, "notes": ["The cut leaves half of one plane on each side, and a face that ends in a whole plane can have very different values.", "The cut breaks 10.0 Sr–S (2.98 to 2.99 Å) and 7.5 Sn–S (2.97 to 2.98 Å) bonds per nm², for the two new faces together.", "The slab's two sides end in the same planes, but their atoms may lie differently, so its energy and stress are their means, and any pair of numbers has one for each.", "The slab is bare and stoichiometric. A learned potential (PET-OMat) chose its cut and starting positions, from which r²SCAN+rVV10 relaxed it, with its middle held. A reconstruction may have been missed.", "The remaining notes are on the crystal's structure and ground state.", "The gap in r²SCAN+rVV10 is typically 20 to 30% too narrow, by our tests.", "With spin–orbit coupling a gap in r²SCAN+rVV10 is usually too narrow, so it needn't be nearer the real one than the gap without."], "caution": "Some of these results are doubtful; see the notes after them.", "structure": {"cell": {"a": 5.963, "c": 11.948}, "sites": [["Sr", "2a", 0, 0, 0], ["Sr", "4d", 0, 0.5, 0.25], ["Sn", "2b", 0, 0, 0.5], ["S", "4c", 0, 0.5, 0], ["S", "4e", 0, 0, 0.2518]], "relaxed_in": "r²SCAN+rVV10", "starting_structure": "a calculated one from the Alexandria database", "slab": {"atoms": 64, "thickness_A": 21.3, "surface_cell": {"a": 7.31, "b": 11.16, "gamma": 102.7}}}, "values": {"mean_surface_energy_J_per_m2": 0.61, "ionisation_energy_eV": [4.24, 4.28], "electron_affinity_eV": [3.11, 3.15], "ionisation_energy_hse06_eV": [4.37, 4.41], "electron_affinity_hse06_eV": [2.96, 3.0], "mean_tensile_surface_stress_averaged_over_directions_N_per_m": -0.1, "outer_atoms_move_out_from_slab_middle_A": [{"Sn": -0.31, "S": 0.0}, {"Sn": -0.26, "S": 0.02}]}, "ground_state": {"method": "r²SCAN+rVV10", "program": "dft", "energy_above_hull_meV_per_atom": 32, "magnetic_order": "none"}, "notes_on_the_results": {"notes": ["Relaxed in a learned potential, the crystal itself gains a little by distorting, which may have lowered this surface energy by up to 0.05 J/m².", "The surface stress isn't converged with thickness: a thinner slab gives 0.3 N/m.", "The values leave out spin–orbit coupling, which takes the crystal's gap from 1.13 to 1.03 eV, and can move both band edges.", "Another cut of this face gives 0.69 J/m², as the mean of its two sides.", "Another cut of this face gives 0.71 J/m²."]}, "run_times": {"this_property": ["The learned potential PET-OMat, first guess at the structure, which DFT may not use (8 atoms): 9 s on 4 vCPUs (AMD EPYC).", "The learned potential PET-OMat, screening and relaxations of candidate slabs, 3 runs (at most 128 atoms): from 37 s (1 face) to 1.8 min (12 faces) on 16 vCPUs, summing to 3.6 min.", "r²SCAN+rVV10 single point, 14 runs (cell with vacuum): from 12 s (32 atoms, 16 k-points) to 46 s (64 atoms, 8 k-points) on 16 vCPUs (AMD EPYC), summing to 5.6 min.", "r²SCAN+rVV10 single point, 9 runs: from 11 s (8 atoms, 80 k-points) to 31 s (24 atoms, 9 k-points, cell with vacuum) on 4 vCPUs (AMD EPYC), summing to 3.0 min.", "r²SCAN+rVV10 relaxation in a fixed cell, 10 runs (cell with vacuum): from 12 s (24 atoms, 9 k-points, 5 steps) to 87 s (64 atoms, 6 k-points, 9 steps) on 16 vCPUs (AMD EPYC), summing to 5.7 min.", "r²SCAN+rVV10 single point with band energies, 5 runs (cell with vacuum): from 27 s (32 atoms, 16 k-points, bands at 17 k-points) to 1.8 min (64 atoms, 6 k-points, bands at 17 k-points) on 16 vCPUs (AMD EPYC), summing to 5.5 min.", "r²SCAN+rVV10 single point with band energies, 2 runs (8 atoms, bands at 1 k-point): 6 s (75 k-points) and 7 s (32 k-points) on 4 vCPUs (AMD EPYC).", "HSE06 single point with band energies (8 atoms, 75 k-points, bands at 4 k-points): 21 s on 16 vCPUs (AMD EPYC).", "HSE06 single point, 5 runs (cell with vacuum): from 28 s (24 atoms, 9 k-points) to 93 s (48 atoms, 4 k-points) on 16 vCPUs (AMD EPYC), summing to 4.5 min.", "Together these used 7.0 vCPU-hours.", "These runs were for 5 cuts of its faces together."]}}